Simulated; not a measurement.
{"reaction": "[Ag(H₂O)₄]⁺ + C₅H₇O₂⁻ ⇌ [Ag(C₅H₇O₂)(H₂O)₂] + 2 H₂O", "what": "Binding of C₅H₇O₂⁻, to give Ag(I) with 1 × acetylacetonate, at a net charge of 0", "ligand": {"name": "acetylacetonate", "as_a_neutral_molecule": "C₅H₈O₂", "SMILES_without_its_movable_protons,_and_with_its_donors_numbered": "CC(=[O:1])[CH-:3]C(C)=[O:2]"}, "about": "An equilibrium in water at 25 °C and infinite dilution, of the sort that decides what wet etches, cleans and polishes dissolve and keep in solution. A complex here has one central atom, and is given in its lowest form found, with whatever number of bound waters that has. Ions and ligands are crossed to fill series, so many of these species would really precipitate, polymerise or react further, or form too slowly to be seen, and none of that is considered.", "series": ["Binding of C₅H₇O₂⁻, to give M(I) with 1 × acetylacetonate, at a net charge of 0", "Binding of L, with a charge of −1, to give Ag(I) with 1 × L, at a net charge of 0", "Binding of C₅H₇O₂⁻, to give Ag(I) with n × acetylacetonate, at a net charge of +1 − n"], "method": {"solvent": "There are two models of the water, both inside a continuum. The fuller one gives each solute 12 explicit outer waters, beyond any that are bound to its centre. The other has no outer waters. The continuum has no hydrogen bonds, and hydrates small or highly charged ions too weakly, so without outer waters a reaction that neutralises charge is often too favourable by many powers of ten.", "structures": "The learned potential OrbMol-v2, with a cheap continuum and corrections from DFT, searched the number of bound waters, the donors, the protons' places, the shape and the conformation. The lowest forms were then relaxed in B3LYP-D4 by PySCF, in C-PCM water with SMD's radii, with def2-SVP on H to F, def2-TZVP on heavier atoms (less the main groups' f functions), and diffuse functions on N, chalcogens and halogens. They were ranked by their free energy in ωB97M-V, the main method, less 8 kJ/mol for each bound water, which is our estimate of its gain from outer waters. The lowest was given outer waters, as were any close second and any likely form with one or two more bound waters, which may last only among outer ones. The lowest of those was then taken, by that method and the potential's vibrations, or by DFT's own where those were in doubt. It's used in every method. The model with no outer waters uses the form from which that cluster was begun, which needn't be its own lowest. Except under its clusters, a species is described below as it is with no outer waters.", "outer_waters": "The learned potential searched about 250 arrangements of the outer waters on that form, and B3LYP-D4 relaxed the whole of the likeliest cluster in which the solute keeps its protons and ligands. Its vibrations are from one-sided differences of DFT's forces, less the potential's estimate of their anharmonic error. A solute X has the chemical potential of X(H₂O)₁₂, less that of (H₂O)₁₂ at a twelfth of the liquid's concentration. One minimum so stands for the liquid's many arrangements. Bound waters may come off as it relaxes, which leaves more than 12 outer ones, and those further ones are subtracted at water's own chemical potential. The solute's conformation isn't searched again among the waters, so it may keep an inner hydrogen bond that they would really open. A free ligand, or an ion with only water's ligands, usually has the mean of two or three independent searches. Any CCSD(T) value with outer waters is ωB97M-V's, plus what CCSD(T) changes in the reaction without them, in which each proton is for this counted as H₃O⁺ less H₂O. There is none if a species has another form among the waters.", "free_energies": "All methods share the terms for nuclear motion: a rigid rotor with B3LYP-D4's unscaled harmonic vibrations, from differences of its forces, with Grimme's free-rotor entropy for modes under about 100 cm⁻¹. Small imaginary wavenumbers, which waters' nearly free turns often give, count as real. The terms include the spin's multiplicity and the symmetry number, which for a complex and its clusters is that of its donors on the nearest ideal polyhedron, halved if it's chiral and its ligand isn't. A linear complex has the whole molecule's, if that is larger. Other forms, conformers and orbital degeneracy aren't counted. Solutes are at 1 mol/L, and water is the pure liquid.", "energies": "Final energies are single points by PySCF, in the def2-TZVPD basis with density fitting, in SMD's continuum of water at 25 °C, with SMD18's radii for Br and I and at least 2 Å for each metal. Elements past Kr have def2's scalar-relativistic core potentials, and there is no other relativity, no spin–orbit coupling and no counterpoise correction. The second continuum is C-PCM, with 1.2 times the van der Waals radii (1.32 Å for H, and at least 2.4 Å for metals) and no surface tensions. The values in a vacuum are on the same structures. There most ions with two or more negative charges don't bind their last electrons, which only the basis holds in. CCSD(T) is a composite estimate of its basis limit in a vacuum, with ωB97M-V's solvation energy added: Hartree–Fock in quadruple zeta, MP2's correlation extrapolated from triple and quadruple zeta (both by PySCF), and Psi4's DLPNO-CCSD(T) less its local MP2 in triple zeta, with its normal cut-offs, but for a tight one on pairs and looser ones on triples. The bases are jun-cc-pV(n+d)Z for H, B to F and Al to Cl, cc-pwCVnZ for the d block, and aug-cc-pwCVnZ less its highest diffuse shell for the heavier p block, with core potentials from Cu on. The d block's outer cores and the heavier p block's d shells are correlated, and other cores are frozen. On 14 small reactions of ours, the local approximation was 0.014 eV (0.6% of their mean size) from canonical CCSD(T) on average, and at most 0.04 eV (3%), and bound every complex a little too weakly.", "water": "With outer waters, a water molecule's chemical potential is the step from (H₂O)₁₂ to (H₂O)₁₃, by the means of about 16 searches of each. Without them, it's that of one molecule in the continuum, at 55.34 mol/L.", "properties": "Charges, spins and Wiberg's bond orders are of ωB97M-V's orbitals in SMD, in intrinsic atomic orbitals that are built on the free atoms' Hartree–Fock orbitals. The frontier levels are that calculation's too, where the lowest empty one is often a diffuse state, and the dipole is about the centre of mass.", "tests": "Of 464 species that were searched again with twice the starts, 13 came out over 14 kJ/mol lower with outer waters, which is 2.5 powers of ten in a constant, and 13 as much higher. The largest fall was 25 kJ/mol. Of 925 searches of outer waters on ions that had several, 1 ended over 25 kJ/mol above their middle one, or the lower of two. Such a stray is left out, but wouldn't be noticed in a complex with a ligand, which nearly always has only one. In 189 reactions with no outer waters, ωB97M-V/def2-QZVPPD was 2.9 kJ/mol from the main method on average (4.2% of their free energies' mean size). In 189 reactions with no outer waters, ωB97M-V by Psi4 was 0.9 kJ/mol from the main method on average (1.3% of their free energies' mean size).", "runs": "The runs below include those on rival forms, whose warnings needn't apply to the forms that are used."}, "doubts": ["Some of these results are doubtful; see the notes after them."], "results": [{"model": "with 12 outer waters", "equation": "[Ag(H₂O)₄]⁺ + C₅H₇O₂⁻ ⇌ [Ag(C₅H₇O₂)(H₂O)₂] + 2 H₂O", "known_error": "Against 553 binding constants that were measured, or follow from measured constants, ωB97M-V's values with 12 outer waters were 2.5 powers of ten off on average (50% of their mean size), with a mean error of +1.8. The other methods' average misses were: PBE0-D3(BJ) 3.3, r²SCAN-D4 2.9, CCSD(T) 2.5 (on 131). Between like-charged cases that differ only in the ion or the ligand, the 2741 changes were off by 67% of their measured mean size, and 92% of the 1754 of a power of ten or more had the right sign. Within one oxidation state, the 2708 changes were off by 67% of their measured mean size, and 92% of the 1736 of a power of ten or more had the right sign. The check of ωB97M-V, whose marks were 2 powers of ten, 50% and 85%, was missed. For the 172 with a ligand that we class, like this one, as binding by two donors, the mean error was +2.3, with a standard deviation of 1.8. For the 47 with this case's charges, the mean error was +0.0, with a standard deviation of 2.1. For the 23 with this ion, the mean error was +0.3, with a standard deviation of 2.7. For the 27 with this ligand, the mean error was +2.8, with a standard deviation of 1.5.", "scatter": "Independent searches of one solute's outer waters scatter by about 6 kJ/mol, which here is a standard deviation of about 1.4 in the value.", "log₁₀ K of binding": {"ωB97M-V": 2.2, "PBE0-D3(BJ)": 4.4, "r²SCAN-D4": 3.3}, "agreement": "The 3 methods agree in sign, and span 2.2, or 100% of ωB97M-V's value. They share the structures and the model of the water, whose errors aren't in that spread."}, {"model": "with no outer waters", "equation": "[Ag(H₂O)₅]⁺ + C₅H₇O₂⁻ ⇌ [Ag(C₅H₇O₂)(H₂O)] + 4 H₂O", "known_error": "Against 553 binding constants that were measured, or follow from measured constants, ωB97M-V's values with no outer waters were 9.3 powers of ten off on average (185% of their mean size), with a mean error of +9.3. The other methods' average misses were: PBE0-D3(BJ) 10.0, r²SCAN-D4 10.1, LC-ωPBE-D3(BJ) 10.4, CCSD(T) 9.1 (on 188). Between like-charged cases that differ only in the ion or the ligand, the 2741 changes were off by 121% of their measured mean size, and 93% of the 1754 of a power of ten or more had the right sign. Within one oxidation state, the 2708 changes were off by 120% of their measured mean size, and 93% of the 1736 of a power of ten or more had the right sign. The check of ωB97M-V, whose marks were 2 powers of ten, 50% and 85%, was missed. For the 172 with a ligand that we class, like this one, as binding by two donors, the mean error was +9.8, with a standard deviation of 4.6. For the 47 with this case's charges, the mean error was +7.4, with a standard deviation of 4.2. For the 23 with this ion, the mean error was +4.9, with a standard deviation of 3.1. For the 27 with this ligand, the mean error was +10.1, with a standard deviation of 3.0.", "log₁₀ K of binding": {"ωB97M-V": 9.1, "PBE0-D3(BJ)": 11.1, "r²SCAN-D4": 9.4, "LC-ωPBE-D3(BJ)": 11.8, "CCSD(T)": 13.0}, "agreement": "The 5 methods agree in sign, and span 3.9, or 43% of ωB97M-V's value. They share the structures and the model of the water, whose errors aren't in that spread.", "in_another_continuum": {"ωB97M-V in C-PCM": 8.2}}], "free_energy's_parts_kJ_per_mol": {"ωB97M-V energy in a vacuum": -316.7, "ωB97M-V SMD solvation": 304.4, "B3LYP-D4 nuclear motion, with spin and symmetry": -39.5, "total with no outer waters": -51.8, "ωB97M-V change to the model with outer waters": 39.2, "total with 12 outer waters": -12.6}, "species": [{"species": "[Ag(H₂O)₅]⁺", "spin": "singlet", "coordination_number": 5, "shape": "trigonal bipyramidal", "bonds_to_the_centre": [{"donor": "H₂O", "B3LYP-D4_lengths_Å": [2.478, 2.481, 2.489, 2.504, 2.505], "ωB97M-V_bond_orders": [0.09, 0.09, 0.09, 0.09, 0.09]}], "ωB97M-V_charges_e": {"Ag": 0.76, "H₂O, on average": 0.05}, "most_positive_proton": {"on": "O", "ωB97M-V_charge_e": 0.422, "B3LYP-D4_bond_length_Å": 0.97}, "ωB97M-V_levels_eV": {"highest filled": -9.679, "lowest empty": 0.232}, "ωB97M-V_dipole_D": 1.98, "ωB97M-V_SMD_solvation_energy_kJ_per_mol": -294.4, "CCSD_T1_diagnostic": 0.0101, "B3LYP-D4_zero_point_energy_kJ_per_mol": 302.8, "B3LYP-D4_symmetric_stretch_of_the_bonds_to_the_centre_cm⁻¹": 212, "symmetry_number": 6, "searched": {"relaxations by the learned potential": 264, "constitutions ranked by DFT": 9, "forms that DFT began to relax": 9}, "other_forms": [{"form": "[Ag(H₂O)₄]⁺", "spin": "singlet", "shape": "tetrahedral", "donors": {"H₂O": 4}, "free_energy_above_it_with_no_outer_waters_kJ_per_mol": {"ωB97M-V": -2.3, "PBE0-D3(BJ)": -3.1, "r²SCAN-D4": 1.9, "LC-ωPBE-D3(BJ)": -5.5}}, {"form": "[Ag(H₂O)₃]⁺", "spin": "singlet", "shape": "trigonal planar", "donors": {"H₂O": 3}, "free_energy_above_it_with_no_outer_waters_kJ_per_mol": {"ωB97M-V": -5.5, "PBE0-D3(BJ)": -7.2, "r²SCAN-D4": 1.0, "LC-ωPBE-D3(BJ)": -11.2}}, {"form": "[Ag(H₂O)₂]⁺", "spin": "singlet", "shape": "linear", "donors": {"H₂O": 2}, "free_energy_above_it_with_no_outer_waters_kJ_per_mol": {"ωB97M-V": -3.4, "PBE0-D3(BJ)": -7.4, "r²SCAN-D4": 3.2, "LC-ωPBE-D3(BJ)": -12.3}}], "forms_compared_with_outer_waters": {"about": "Each is from its own search, and as DFT left it. Their free energies are by ωB97M-V and the learned potential's vibrations, and are unsure by about 10 kJ/mol. ", "forms": [{"form": "[Ag(H₂O)₄]⁺", "spin": "singlet", "shape": "tetrahedral", "donors": {"H₂O": 4}, "free_energy_kJ_per_mol": 0}, {"form": "[Ag(H₂O)₃]⁺", "spin": "singlet", "shape": "T-shaped", "donors": {"H₂O": 3}, "free_energy_kJ_per_mol": 24}]}, "its_clusters_with_outer_waters": [{"its_form_in_this_cluster": {"form": "[Ag(H₂O)₄]⁺", "spin": "singlet", "shape": "tetrahedral", "donors": {"H₂O": 4}}, "hydrogen_bonds_given_to_the_outer_waters": 8, "hydrogen_bonds_taken_from_them": 4, "ωB97M-V_charge_on_them_e": 0.33, "B3LYP-D4_bonds_to_the_centre_Å": {"H₂O": [2.318, 2.388, 2.488, 2.581]}, "ωB97M-V_chemical_potential_less_that_with_no_outer_waters_kJ_per_mol": -4.4}, {"hydrogen_bonds_given_to_the_outer_waters": 10, "hydrogen_bonds_taken_from_them": 5, "ωB97M-V_charge_on_them_e": 0.33, "B3LYP-D4_bonds_to_the_centre_Å": {"H₂O": [2.447, 2.479, 2.513, 2.534, 2.548]}, "ωB97M-V_chemical_potential_less_that_with_no_outer_waters_kJ_per_mol": -2.5}]}, {"species": "C₅H₇O₂⁻", "spin": "singlet", "ωB97M-V_most_negative_donor's_charge_e": -0.73, "ωB97M-V_levels_eV": {"highest filled": -7.917, "lowest empty": 1.159}, "ωB97M-V_dipole_D": 3.38, "ωB97M-V_SMD_solvation_energy_kJ_per_mol": -252.1, "CCSD_T1_diagnostic": 0.0166, "B3LYP-D4_zero_point_energy_kJ_per_mol": 285.4, "symmetry_number": 1, "searched": {"relaxations by the learned potential": 176, "constitutions ranked by DFT": 1, "forms that DFT began to relax": 3}, "its_clusters_with_outer_waters": [{"hydrogen_bonds_given_to_the_outer_waters": 0, "hydrogen_bonds_taken_from_them": 6, "ωB97M-V_charge_on_them_e": -0.41, "ωB97M-V_chemical_potential_less_that_with_no_outer_waters_kJ_per_mol": -14.3}, {"hydrogen_bonds_given_to_the_outer_waters": 0, "hydrogen_bonds_taken_from_them": 5, "ωB97M-V_charge_on_them_e": -0.37, "ωB97M-V_chemical_potential_less_that_with_no_outer_waters_kJ_per_mol": -11.1}, {"hydrogen_bonds_given_to_the_outer_waters": 0, "hydrogen_bonds_taken_from_them": 5, "ωB97M-V_charge_on_them_e": -0.37, "ωB97M-V_chemical_potential_less_that_with_no_outer_waters_kJ_per_mol": -7.1}]}, {"species": "[Ag(C₅H₇O₂)(H₂O)]", "spin": "singlet", "coordination_number": 2, "shape": "linear", "opposite_each_other": ["C of C₅H₇O₂ and H₂O"], "bonds_to_the_centre": [{"donor": "C of C₅H₇O₂", "B3LYP-D4_lengths_Å": [2.187], "ωB97M-V_bond_orders": [0.27]}, {"donor": "H₂O", "B3LYP-D4_lengths_Å": [2.212], "ωB97M-V_bond_orders": [0.17]}], "ωB97M-V_charges_e": {"Ag": 0.72, "C₅H₇O₂": -0.82, "H₂O": 0.1}, "most_positive_proton": {"on": "O", "ωB97M-V_charge_e": 0.437, "B3LYP-D4_bond_length_Å": 0.972}, "ωB97M-V_levels_eV": {"highest filled": -8.716, "lowest empty": 0.383}, "ωB97M-V_dipole_D": 13.32, "ωB97M-V_SMD_solvation_energy_kJ_per_mol": -118.9, "CCSD_T1_diagnostic": 0.0156, "B3LYP-D4_zero_point_energy_kJ_per_mol": 352.4, "symmetry_number": 1, "searched": {"relaxations by the learned potential": 220, "constitutions ranked by DFT": 26, "forms that DFT began to relax": 9}, "B3LYP-D4_harmonic_wavenumbers_cm⁻¹": "25 49 59 66 79 96 104 115 171 204 297 344 355 429 449 548 580 582 623 656 824 881 960 990 1018 1023 1028 1179 1272 1350 1364 1392 1400 1418 1426 1440 1584 1596 1635 3032 3039 3114 3123 3127 3153 3158 3744 3817", "B3LYP-D4_atoms_Å": "Ag 0.000 0.000 0.000; C -2.916 0.186 -1.999; C -2.257 -1.032 -1.377; O -2.037 -2.023 -2.099; C -1.968 -0.953 0.055; C -1.748 -2.118 0.918; C -1.204 -3.410 0.358; O -2.020 -2.053 2.133; H -2.837 1.083 -1.370; H -3.985 -0.044 -2.147; H -2.478 0.382 -2.989; H -2.526 -0.158 0.567; H -0.850 -4.050 1.178; H -0.400 -3.237 -0.370; H -2.014 -3.933 -0.178; O 2.005 0.933 -0.041; H 2.066 1.668 -0.675; H 2.259 1.317 0.815", "forms_compared_with_outer_waters": {"about": "Each is from its own search, and as DFT left it. Their free energies are by ωB97M-V and the learned potential's vibrations, and are unsure by about 10 kJ/mol. ", "forms": [{"form": "[Ag(C₅H₇O₂)(H₂O)₂]", "spin": "singlet", "shape": "T-shaped", "donors": {"C of C₅H₇O₂": 1, "H₂O": 2}, "free_energy_kJ_per_mol": 0}, {"form": "[Ag(C₅H₇O₂)(H₂O)]", "spin": "singlet", "shape": "linear", "donors": {"C of C₅H₇O₂": 1, "H₂O": 1}, "free_energy_kJ_per_mol": 9}]}, "its_clusters_with_outer_waters": [{"its_form_in_this_cluster": {"form": "[Ag(C₅H₇O₂)(H₂O)₂]", "spin": "singlet", "shape": "T-shaped", "donors": {"C of C₅H₇O₂": 1, "H₂O": 2}}, "hydrogen_bonds_given_to_the_outer_waters": 4, "hydrogen_bonds_taken_from_them": 5, "ωB97M-V_charge_on_them_e": -0.05, "B3LYP-D4_bonds_to_the_centre_Å": {"C of C₅H₇O₂": [2.25], "H₂O": [2.258, 2.53]}, "ωB97M-V_chemical_potential_less_that_with_no_outer_waters_kJ_per_mol": -11.2}], "the_first_cluster's_B3LYP-D4_atoms_Å": "Ag 0.000 0.000 0.000; C -2.054 -0.417 -2.892; C -1.087 -1.352 -2.200; O -0.152 -1.846 -2.889; C -1.312 -1.641 -0.807; C -0.741 -2.752 -0.061; C 0.465 -3.506 -0.561; O -1.267 -3.101 1.023; H -2.764 0.052 -2.198; H -2.615 -0.997 -3.644; H -1.492 0.360 -3.432; H -2.274 -1.298 -0.412; H 0.821 -4.193 0.217; H 1.270 -2.827 -0.865; H 0.182 -4.084 -1.456; O 1.007 1.999 0.304; H 1.581 2.078 -0.503; H 1.650 1.835 1.047; O 2.835 1.561 2.256; H 3.582 1.513 1.612; H 2.846 2.467 2.649; O 1.681 -0.912 1.656; H 2.002 -0.144 2.168; H 1.318 -1.583 2.284; O 0.549 -2.962 3.084; H -0.148 -3.133 2.407; H 0.065 -2.719 3.888; O 3.001 -1.027 -5.205; H 2.041 -1.164 -5.411; H 3.434 -1.859 -5.449; O 2.663 1.878 -1.812; H 2.507 0.961 -2.162; H 2.637 2.471 -2.578; O 3.621 -1.422 -0.202; H 3.190 -1.223 -1.067; H 2.906 -1.308 0.471; O 4.602 1.180 0.158; H 4.060 1.590 -0.548; H 4.391 0.222 0.062; O 0.296 -1.353 -5.498; H 0.049 -1.487 -4.543; H -0.144 -0.531 -5.761; O 0.428 4.486 1.399; H 0.552 3.645 0.899; H 0.556 5.190 0.744; O 2.502 4.131 3.198; H 1.785 4.364 2.558; H 3.226 4.744 2.999; O 2.368 -0.715 -2.551; H 1.475 -1.124 -2.582; H 2.725 -0.854 -3.463; O 4.138 -4.127 -0.249; H 5.099 -4.224 -0.178; H 3.982 -3.151 -0.230"}], "notes_on_the_results": {"doubts": ["[Ag(H₂O)₅]⁺: It has an imaginary wavenumber of 127i cm⁻¹, which was counted as real, so it may not be a minimum."]}, "run_times": ["a search by a learned potential (OrbMol-v2, with a cheap continuum), with single points by B3LYP-D4 in C-PCM water in PySCF, 3 runs (3 to 14 atoms): 18 to 142 s each on 8 vCPUs (AMD EPYC).", "relaxation of the likeliest forms by B3LYP-D4 in C-PCM water, in PySCF, 3 runs (3 to 14 atoms): 17 to 245 s each on 4 vCPUs (AMD EPYC).", "a search by a learned potential (OrbMol-v2, with a cheap continuum), with single points and forces by B3LYP-D4 in C-PCM water in PySCF (16 atoms): 85 s on 8 vCPUs (Intel Xeon).", "relaxation of the likeliest forms by B3LYP-D4 in C-PCM water, in PySCF, 3 runs (16 to 24 atoms): 109 to 792 s each on 8 vCPUs (AMD EPYC).", "vibrations by B3LYP-D4 in C-PCM water, in PySCF, 5 runs (3 to 14 atoms): 5 to 359 s each on 4 vCPUs (AMD EPYC, Intel Xeon).", "def2-TZVPD single points in PySCF, in four functionals in SMD water, and in ωB97M-V also in C-PCM and a vacuum, 10 runs (3 to 18 atoms): 11 to 494 s each on 4 vCPUs (AMD EPYC, Intel Xeon).", "vibrations by B3LYP-D4 in C-PCM water, in PySCF, 2 runs (16 to 18 atoms): 132 to 283 s each on 16 vCPUs (AMD EPYC, Intel Xeon).", "a search of outer waters by a learned potential (OrbMol-v2, with a cheap continuum), 9 runs (46 to 60 atoms): 672 to 1,177 s each on 32 vCPUs (AMD EPYC, Intel Xeon).", "relaxation with outer waters by B3LYP-D4 in C-PCM water, in PySCF, 9 runs (46 to 60 atoms): 470 to 828 s each on 16 vCPUs (AMD EPYC, Intel Xeon).", "def2-TZVPD single points in PySCF, in three functionals in SMD water, 8 runs (46 to 54 atoms): 553 to 1,500 s each on 16 vCPUs (AMD EPYC).", "vibrations with outer waters by B3LYP-D4 in C-PCM water, in PySCF, 12 runs (50 to 54 atoms): 952 to 2,064 s each on 32 vCPUs (AMD EPYC, Intel Xeon).", "a search by a learned potential (OrbMol-v2, with a cheap continuum), with single points and forces by B3LYP-D4 in C-PCM water in PySCF (24 atoms): 539 s on 16 vCPUs (AMD EPYC).", "a search for forms with more bound waters by a learned potential (OrbMol-v2, with a cheap continuum), with single points by B3LYP-D4 in C-PCM water in PySCF (24 atoms): 82 s on 8 vCPUs (AMD EPYC).", "def2-TZVPD single points in PySCF, in three functionals in SMD water (60 atoms): 972 s on 32 vCPUs (Intel Xeon)."]}